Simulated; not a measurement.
{"formula": "Cs3KTe2O8", "space_group": "P-3m1", "property": "effective masses", "method": {"name": "r²SCAN without spin–orbit coupling or phonons, as the bare bands' conductivity masses, averaged over each edge's carriers at 300 K", "program": "The DFT code and BoltzTraP2 26.3.1", "known_error": "We have no test on bands as narrow as its holes', whose masses depend strongly on the functional, and whose real carriers often hop as small polarons, while in our tests the electrons' masses of 12 semiconductors were 8% off HSE06's."}, "notes": ["A carrier's mass is the harmonic mean over directions.", "The distance to the next band is the least at one k-point, among the states within 0.1 eV of the edge.", "The remaining notes are on the crystal's structure and ground state.", "The gap in r²SCAN is typically 20 to 30% too narrow, by our tests."], "structure": {"cell": {"a": 6.557, "c": 8.414}, "sites": [["Cs", "1a", 0, 0, 0], ["Cs", "2d", "1/3", "2/3", 0.337], ["K", "1b", 0, 0, 0.5], ["Te", "2d", "1/3", "2/3", 0.7835], ["O", "2d", "1/3", "2/3", 0.9989], ["O", "6i", 0.1838, 0.8162, 0.7034]], "relaxed_in": "r²SCAN", "starting_structure": "a calculated one from the Alexandria database"}, "values": {"electron_mass_mₑ": 0.63, "electron_masses_by_direction_mₑ": {"in the ab plane": 0.67, "along c": 0.56}, "electron_density_of_states_mass_mₑ": 0.61, "effective_density_of_conduction_states_at_300_K_per_cm3": 1.2e+19, "conduction_bottom_at": "Γ", "distance_to_the_next_conduction_band_eV": 0.77, "hole_mass_mₑ": 13, "hole_masses_by_direction_mₑ": {"in the ab plane": 19, "along c": 7.7}, "hole_density_of_states_mass_mₑ": 15, "effective_density_of_valence_states_at_300_K_per_cm3": 1.5e+21, "valence_top_at": "K", "distance_to_the_next_valence_band_eV": 0.0}, "ground_state": {"method": "r²SCAN", "program": "dft", "energy_above_hull_meV_per_atom": 0, "magnetic_order": "none"}, "run_times": {"this_property": ["r²SCAN single point with band energies (14 atoms, 36 k-points, bands at 31 k-points): 17 s on 4 vCPUs (Intel Xeon).", "r²SCAN single point with band energies, 4 runs (14 atoms, 36 k-points): from 6 s (bands at 60 k-points) to 22 s (bands at 320 k-points) on 16 vCPUs (AMD EPYC), summing to 51 s.", "BoltzTraP2, band interpolation and Boltzmann transport (14 atoms, 10 bands, 214 irreducible k-points): 6 s on 4 vCPUs (AMD EPYC).", "Together these used 15 vCPU-minutes."]}}